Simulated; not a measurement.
{"formula": "LaBiO4", "space_group": "C2/c", "property": "point defect", "of": {"defect": "W on Bi's site"}, "method": {"name": "HSE06 supercell at one k-point, with the atoms held where r²SCAN left them after a search in PBEsol, and corrected for its size", "program": "VASP 6.6.1, with our DFT code for the band gap and the permittivities, and pydefect 0.10.1 for the correction", "known_error": "Twenty donors' levels were 0.13 eV from measured ones on average, but the eight deeper than 0.1 eV were 0.3 off and the worst 1.2."}, "notes": ["Charges from +1 to −1 were calculated, in a supercell of 60 atoms whose images lie 10.5 Å apart. There, at one mean-value k-point, away from Γ, VASP relaxed twelve defect structures with PBEsol, and then, with r²SCAN, the best at each charge that the defect held. A relaxation stops, often at its first step in the second functional, once it is predicted to gain under 4 meV more in the first or 8 meV in the second, and that gain is counted. One that runs out of steps may have up to 50 meV left. The size correction (after Kumagai and Oba) uses a static permittivity of 14 to 22 by axis.", "Where W has a partly filled d or f shell, its levels are less sure, since its structures and spins come from semilocal functionals, and a hybrid too can misplace such a shell.", "Each charge's spin was chosen at a k-point that splits degenerate levels, and in PBEsol unless another came close there, so a higher one may be the true one. Only the nearest neighbours are listed, so longer bonds may be left out.", "In such a compound of Bi, HSE06's gap may be too wide as well as too narrow, and the levels' depths err with it.", "Spin–orbit coupling is left out, though it is strong in the 5d shell of W, so any level or spin that involves that shell is less sure.", "The remaining notes are on the crystal's structure and ground state.", "The gap in r²SCAN is typically 20 to 30% too narrow, by our tests."], "caution": "Some of these results are doubtful; see the notes after them.", "structure": {"cell": {"a": 7.433, "b": 11.575, "c": 5.333, "beta": 128.98}, "sites": [["La", "4e", 0, 0.139, 0.25], ["Bi", "4e", 0, 0.5952, 0.25], ["O", "8f", 0.159, 0.2882, 0.6624], ["O", "8f", 0.2306, 0.4706, 0.2215]], "relaxed_in": "r²SCAN", "starting_structure": "a calculated one from the Open Quantum Materials Database"}, "values": {"host_band_gap_eV": 2.45, "stable_charges": null, "transition_levels": [{"charges": "+1/-1", "above_valence_band_eV": null, "below_conduction_band_eV": null}]}, "ground_state": {"method": "r²SCAN", "program": "our DFT code", "energy_above_hull_meV_per_atom": 18, "magnetic_order": "none"}, "notes_on_the_results": {"notes": ["VASP then ran HSE06 on two of the defect's structures and on the perfect cell, with the atoms held. Those are the states that were stable in r²SCAN or might become so, with any other spin that lay lowest in PBEsol but that neither of the two could hold, and the hybrid hasn't tested any other charge. The valence-band top is the perfect cell's highest level, moved by r²SCAN's step from its k-point to the true top, and the gap of 2.5 eV is HSE06's by our DFT code. These values leave out spin–orbit coupling, which widens the ground state's gap by 0.03 eV.", "The study in r²SCAN has these doubts. At a charge of −1, but for the move of the conduction-band bottom to HSE06's, electrons are bound hardly more deeply than in the perfect crystal, if at all, and may lie on the host. So that charge isn't counted. Whether a charge more negative than 0 is stable isn't known, since that turns on an energy that this method can't give. The hybrid ran only on its structures, so a level beside a charge of −1 isn't settled here either.", "As the Fermi level rises through the gap, the defect's charge seems to go from +1 to −1. (+1/−1) isn't settled: at a charge of 0, the search for a trapped electron found only one that has at most a quarter of its orbital on any one atom, and whose depth this method can't give. Such a carrier can still be a small polaron that one atom shares with its neighbours. By r²SCAN or r²SCAN+rVV10, with the self-interaction taken out, most that we examined had over two thirds of their orbital on seven atoms. Whatever that state's energy, the charges +1 and −1 cross 2.25 eV above the valence-band top and 0.20 eV below the conduction-band bottom, so the donor level is at least that deep. The charge of −1 may not be stable at all, since the state at a charge of 0 may lie lower.", "Counting from the valence-band top, the study from r²SCAN's energies, in the same gap, has (+1/−1) unsettled at 2.26 eV. Not all of that study's levels are settled.", "At a charge of +1, it has 6 O at 1.81 to 2.26 Å, where Bi had 6 O at 2.03 to 2.32 Å. At a charge of −1, it has 6 O at 1.83 to 2.32 Å, where Bi had 6 O at 2.03 to 2.32 Å.", "The remaining notes are on the crystal's structure and ground state.", "The crystal lies 18 meV per atom above another structure of this formula, one from our own calculations in space group P2_1/c."]}, "run_times": {"this_property": ["Our DFT code, r²SCAN single point (12 atoms, 48 k-points): 10 s on 4 vCPUs (AMD EPYC).", "Our DFT code, HSE06 single point with band energies (12 atoms, 90 k-points, bands at 1 k-point): 98 s on 16 vCPUs (AMD EPYC).", "Our DFT code, r²SCAN single point with band energies (12 atoms, 128 k-points, bands at 4 k-points): 13 s on 4 vCPUs (AMD EPYC).", "Our DFT code, r²SCAN DFPT Γ-point phonons, permittivity and Born charges with their ground state (12 atoms, 90 k-points, further k-points of its own for the field's response): 91 s on 16 vCPUs (AMD EPYC).", "pydefect, finite-size charge corrections, 19 runs: 2 to 3 s each on 4 vCPUs, summing to 41 s.", "Its runs, timed or not, include those on the perfect crystal, and the semilocal search for the defect's structures."]}}